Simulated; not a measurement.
{"formula": "Ca2HgOsO6", "space_group": "R3", "property": "refractive index and optical absorption", "method": {"name": "r²SCAN by independent particles, moved to HSE06's gap, without excitons, local fields, phonons or spin–orbit coupling", "program": "dft", "known_error": "We have no test on magnets, and in our tests on 54 other crystals with direct gaps over 1.2 eV, it missed the refractive index measured below the gap by 3% on average."}, "notes": ["Spin–orbit coupling, which is left out, may change the gap and this spectrum.", "The onsets share the error of HSE06's gap. In our one test on a magnet of a 4d or 5d metal HSE06's gap was about 2 eV wider than the measured one, and in 44 magnetic insulators of 3d metals it missed by 0.7 eV on average.", "The remaining notes are on the crystal's structure and ground state.", "The magnetic orders were compared without spin–orbit coupling, which is strong on Os, and can change which is lowest.", "r²SCAN can choose the wrong magnetic order, or give one to a crystal that really has none."], "caution": "Some of these results are doubtful; see the notes after them.", "structure": {"cell": {"a": 5.698, "c": 15.478}, "sites": [["Ca", "3a", 0, 0, 0], ["Ca", "3a", 0, 0, 0.485], ["Hg", "3a", 0, 0, 0.2273], ["Os", "3a", 0, 0, 0.7991], ["O", "9b", 0, 0.2843, 0.7406], ["O", "9b", 0.0762, 0.6829, 0.5501]], "relaxed_in": "r²SCAN", "starting_structure": "a calculated one from the Alexandria database"}, "values": {"refractive_index_at_long_wavelengths": 2.71, "electronic_permittivity": 7.53, "refractive_index_at_589_nm": 1.86, "refractive_index_at_589_nm_by_polarisation": {"across c": 1.83, "along c": 2.1}, "birefringence_at_long_wavelengths": 0.992, "birefringence_at_589_nm": 0.838, "abbe_number": null, "onset_of_direct_absorption_at_1_per_μm_eV": 1.43, "onset_above_band_gap_eV": 0.11, "onset_of_direct_absorption_at_10_per_μm_eV": 1.44, "direct_absorption_at_589_nm_per_μm": 30, "efficiency_of_an_ideal_solar_cell_0.5_μm_thick_by_direct_absorption_percent": 28.8}, "ground_state": {"method": "r²SCAN", "program": "dft", "energy_above_hull_meV_per_atom": 47, "magnetic_order": "antiferromagnetic", "kind_of_order_is_decided_in_this_method": false}, "notes_on_the_results": {"notes": ["Every transition is moved up by 1.08 eV, which makes the least direct gap 1.43 eV, as in HSE06. The band gap in HSE06 is 1.31 eV, and without phonons nothing is absorbed between the two.", "The transition across r²SCAN's least direct gap is weak: its Kane energy 2|p|²/m is 0.06 eV, as a mean over polarisations (0.08 across c and 0.02 along c). No transition at that point up to 3.0 eV higher has a mean Kane energy of 1 eV. But absorption is strong just above that gap, so the transition across the least direct gap doesn't describe the edge.", "Up to 8 eV, the mean ε₂, smoothed by 0.1 eV, has peaks of 15 at 1.5 eV, 5.1 at 2.1 eV, 4.4 at 2.5 eV and 6.3 at 4.5 eV.", "Light of 589 nm lies above the direct gap, so the index there is the real part of a complex one, which we haven't tested and which can change fast with the wavelength. The mean index doesn't rise from 656 nm to 486, where it is 2.07 and 1.84, so it has no Abbe number.", "The mean indices, the absorption, its onsets and the efficiency are from n and k averaged over the three principal polarisations, whose permittivities are the eigenvalues of the complex tensor. The electronic permittivity is the mean of those eigenvalues in the static limit, and so needn't be the mean index squared. At 589 nm the three polarisations have indices of 1.03, 2.18 and 2.36, and coefficients 4πk/λ of 18, 7.6 and 66 per μm. The principal polarisations aren't all linear here, so their indices differ from those of linear ones, which give the birefringence. The calculated state has less symmetry than the space group, so the principal polarisations aren't those that the space group singles out, and this spectrum is that of one domain. A figure across c is from ε averaged over that plane. Where the polarisations differ much, a real film or powder can be far from their mean, depending on its grains' size and orientation. Strong transitions at lower photon energies push at least one polarisation's ε₁ near or below zero there. Local fields and those transitions' lifetimes would move and weaken that resonance, so the values at this wavelength are only rough.", "Sunlight (AM1.5G) offers 35.6 mA/cm² above the band gap of 1.31 eV, of which a film 500 nm thick on a mirror, with no reflection at its front, absorbs 30.9 by direct transitions. With only the radiative loss of a perfect absorber with that gap, a film's efficiency would be 28.8%. That is as uncertain as the absorption near the edge.", "At photon energies where a polarisation has a negative ε₁ and an ε₂ under 0.05, it reflects light and hardly absorbs it, so its k counts as zero in the absorption, the onsets and the efficiency.", "The shift exceeds the gap that it corrects, so the strength of the absorption near the edge is uncertain. Where that absorption is strong, the index is uncertain too, even at long wavelengths. In a magnet one shift for all transitions is crude, and those within an ion's own shell, which colour many such crystals, are missing. Its magnetic order, with its orbitals, has less symmetry than the given structure, and so adds to any difference between polarisations. Domains, or warmth, would average that part out. If p, d or f levels of Hg and Os form a band edge, spin–orbit coupling mixes them, which can brighten a weak or forbidden transition, though not one that parity forbids.", "The order of its spins splits polarisations that the given structure makes alike, so the spread of the onsets is unsure, and the birefringence may owe something to that order.", "HSE06 can hold up moments and open a false gap in a compound of a 4d or 5d metal that is really a metal, as many ruthenates and molybdates are.", "The remaining notes are on the crystal's structure and ground state.", "The magnetic order is undecided, since the states that were compared may fill their orbitals differently.", "In its magnetic order, a distortion strains the crystal by up to 0.7% and shifts atoms by up to 0.06 Å, which is averaged out in the structure that is given.", "Without a U, the gap in r²SCAN of a compound with moments on an open d shell can be several times too narrow."]}, "run_times": {"this_property": ["HSE06 single point with band energies (20 atoms, 24 k-points, bands at 8 k-points, spin-polarised): 46 s on 16 vCPUs (AMD EPYC).", "r²SCAN single point with independent-particle optics (20 atoms, 256 k-points, 184 bands, k·p interpolation between the k-points, spin-polarised): 6.8 min on 16 vCPUs (Intel Xeon).", "r²SCAN single point with independent-particle optics (20 atoms, 256 k-points, 1 k-point for the optics, 54 empty bands, spin-polarised): 5.2 min on 16 vCPUs (Intel Xeon).", "Together these used 3.4 vCPU-hours."]}}